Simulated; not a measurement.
{"formula": "Mg2Au3In", "space_group": "P4/mmm", "property": "optical response and colour of a metal", "method": {"name": "r²SCAN", "program": "dft", "known_error": "In our tests on 21 metals, its reflectance near 633 nm missed the measured one by 4 percentage points in the median, but by 19 to 28 in copper, TiN and AuAl₂, and in an earlier test by 38 in VN."}, "notes": ["The spectrum is that of independent particles, without local fields or spin–orbit coupling. The free electrons' damping isn't calculated, but taken as 0.1 eV. The transitions between bands are smeared by 0.1 eV, and their lifetimes, which would smooth peaks and dips, are left out.", "A reflectance is a flat surface's at normal incidence, and the colour is that of its mirror reflection in daylight. They and ε are means over polarisations. The film is free-standing and has that mean ε, and the sunlight is AM1.5G. The sphere is far smaller than the wavelength, and a value for a range is a mean over photon energy.", "r²SCAN puts the filled d bands of Au too high, so any transitions from them begin too low, in a true metal by some tenths of an eV.", "The lowest plasmon is taken as the first energy at which ε₁ rises through zero with an ε₂ under 2, or under 5 if that zero is sharp."], "structure": {"cell": {"a": 3.347, "c": 9.86}, "sites": [["Mg", "2g", 0, 0, 0.16], ["Au", "1c", 0.5, 0.5, 0], ["Au", "2h", 0.5, 0.5, 0.3138], ["In", "1b", 0, 0, 0.5]], "relaxed_in": "r²SCAN", "starting_structure": "a calculated one from the Alexandria database"}, "values": {"unscreened_plasma_energy_of_free_electrons_eV": 7.48, "least_unscreened_plasma_energy_over_polarisations_eV": 6.95, "polarisation_of_plasmon_and_onset": "across c", "lowest_plasmon_eV": null, "interband_onset_eV": null, "reflectance_percent": {"450 nm": 84, "550 nm": 85, "633 nm": 85, "650 nm": 85}, "permittivity_at_633_nm": {"ε1": -29, "ε2": 16}, "interband_ε2": {"0.5 eV": 111, "0.75 eV": 81, "1 eV": 43, "1.25 eV": 41, "1.5 eV": 34, "2 eV": 14, "3 eV": 4.2, "5 eV": 3.2}, "plasmonic_quality_−ε1/ε2_at_633_nm": 1.9, "colour_CIELAB": {"L*": 94, "a*": 0, "b*": 1, "C*": 1}, "sunlight_absorbed_by_an_opaque_piece_percent": 16, "daylight_through_a_10_nm_film_percent": 21, "width_of_hyperbolic_range_eV": 0.0, "absorption_of_a_small_sphere_in_water_um2_per_um3": {"400 to 700 nm": 8.3, "700 to 1350 nm": 1.8}, "mean_interband_ε2_from_800_to_2500_nm": 57}, "ground_state": {"method": "r²SCAN", "program": "dft", "energy_above_hull_meV_per_atom": 38, "magnetic_order": "none"}, "notes_on_the_results": {"notes": ["The free electrons' plasma energy is 7.48 eV (7.7 across c and 6.9 along c). The plasmon is given for light polarised across c, where the crystal conducts best. That polarisation's ε₁ first rises through zero at 8.54 eV, but with an ε₂ of 2.1 that is too damped to count as a plasmon. With such a loss a zero counts only if its width is under a fifth of its energy, and this one's width is more than that energy. That polarisation has no plasmon up to 21 eV.", "Up to 8 eV, the mean ε₂ of the transitions between bands has a local peak of 3.3 at 5.7 eV. For light polarised across c, the ε₂ of the transitions between bands is already over 1 at 0.3 eV, the lowest energy that is looked at, so no onset is given.", "Between 0.5 and 5 eV, a small sphere of it in water absorbs with its most prominent peak at 4.39 eV, where its cross-section for each volume is 178 μm² per μm³ and ε is −3.5 + 2.3i for the polarisation that absorbs most. The sphere's plasmon needs ε₁ near −3.5 and a small ε₂."]}, "run_times": {"this_property": ["r²SCAN single point with independent-particle optics (6 atoms, 486 k-points, 80 bands, k·p interpolation between the k-points): 34 s on 4 vCPUs (AMD EPYC)."]}}